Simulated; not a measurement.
{"formula": "Sc4SiAsTe2", "space_group": "P2/m", "property": "plasma frequency and Fermi velocity", "method": {"name": "r²SCAN", "program": "The DFT code and BoltzTraP2 26.3.1", "known_error": "In our tests on 28 metals, its plasma frequencies missed the measured ones by 13% in the median and were mostly too high, most of all in the magnets Fe and FeSn, at 1.7 and 2.6 times the measured."}, "notes": ["BoltzTraP2 interpolated the bands from 832 irreducible k-points. The sums over the Fermi surface are at 300 K, without spin–orbit coupling. The plasma frequency is Drude's, unscreened. All electrons are taken to have one mean free path λ, which isn't calculated. Correlations that make electrons heavier are left out."], "values": {"plasma_frequency_eV": 3.25, "rms_fermi_velocity_1e5_m_per_s": 5.26, "resistivity_times_mean_free_path_1e-16_ohm_m2": 25.4, "lowest_plasma_frequency_eV": 2.65, "highest_plasma_frequency_eV": 3.54, "resistivity_times_mean_free_path_along_best_axis_1e-16_ohm_m2": 22.2, "resistivity_times_mean_free_path_along_worst_axis_1e-16_ohm_m2": 34.8}, "structure": {"cell": {"a": 6.913, "b": 3.988, "c": 7.064, "beta": 108.96}, "sites": [["Sc", "2m", 0.2572, 0, 0.7855], ["Sc", "2n", 0.2347, 0.5, 0.2155], ["Si", "1a", 0, 0, 0], ["As", "1e", 0.5, 0.5, 0], ["Te", "1f", 0, 0.5, 0.5], ["Te", "1g", 0.5, 0, 0.5]], "relaxed_in": "r²SCAN", "starting_structure": "a calculated one from the Alexandria database"}, "ground_state": {"method": "r²SCAN", "program": "dft", "energy_above_hull_meV_per_atom": 21, "magnetic_order": "none"}, "notes_on_the_results": {"notes": ["The plasma frequency is 3.54 eV along b, 3.49 along a and 2.65 normal to the ab plane, with a root mean square of 3.25. On their own k-mesh, these sums have 0.34 states per eV and atom at the Fermi level.", "The resistivity times λ is 22.2 × 10⁻¹⁶ Ω m² along b, 22.6 at 2° from a and 34.8 at 2° from the normal to the ab plane, with a harmonic mean of 25.4."]}, "run_times": {"this_property": ["r²SCAN single point with band energies, 5 runs (8 atoms, 240 k-points): from 9 s (bands at 113 k-points) to 15 s (bands at 832 k-points) on 16 vCPUs (AMD EPYC), summing to 64 s.", "BoltzTraP2, band interpolation and Boltzmann transport, 3 runs (8 atoms, 5 bands): from 3 s (113 irreducible k-points) to 4 s (832 irreducible k-points) on 4 vCPUs (AMD EPYC), summing to 10 s.", "Together these used 18 vCPU-minutes."]}}